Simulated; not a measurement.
{"formula": "Ni9Ga2Sb", "space_group": "P4/mmm", "property": "magnetic ground state among collinear orders", "method": {"name": "r²SCAN", "program": "dft", "known_error": "On metals of V to Ni other than oxides and halides in our tests, it told rightly whether a magnet has a net moment or is an antiferromagnet in 82 of 96, made strong magnets' net moments 14% too large on average, and gave moments to 13 of 22 that have no magnetic order. Its competing phases and elements may have used any of our builds. Put on one zero, their energies agreed within 0.13 meV per atom in nine of ten, but about one magnetic run in fifty ended in another state."}, "notes": ["The moments are spins alone, and a site's is that within a sphere whose radius is about 0.4 of its atom's shortest bond.", "A label such as Ni2 counts that element's sites, in the structure's order.", "The values with spin–orbit coupling rest on a further run, with no atom moved and the spins started along c. All the others leave it out.", "Plain r²SCAN's moments in the antiferromagnetic metals that we tested were about right where the measured ones are large, but 1 to 2 μB too high where those are about 2 μB or less. Plain r²SCAN also gives moments, small or large, to many metals that have no magnetic order."], "caution": "Some of these results are doubtful; see the notes after them.", "structure": {"cell": {"a": 3.599, "c": 10.712}, "sites": [["Ni", "1a", 0, 0, 0], ["Ni", "2e", 0, 0.5, 0.5], ["Ni", "2g", 0, 0, 0.3375], ["Ni", "4i", 0, 0.5, 0.1764], ["Ga", "2h", 0.5, 0.5, 0.3395], ["Sb", "1c", 0.5, 0.5, 0]], "relaxed_in": "r²SCAN", "starting_structure": "a calculated one from the Alexandria database"}, "values": {"magnetic_order": "antiferromagnetic", "kind_of_order_is_decided_in_this_method": false, "net_moment_μB_per_formula_unit": 0.0, "site_moments_μB": {"Ni2": [0.36, -0.36], "Ni3": [0.36, -0.36], "Ni4": [0.23, -0.23]}, "with_spin_orbit": {"sizes_of_spin_moments_μB": {"Ni": {"from": 0.0, "to": 0.35}}}, "without_it_on_the_same_k_points": {"sizes_of_spin_moments_μB": {"Ni": {"from": 0.0, "to": 0.36}}}, "list_of_orders": [{"order": "the ground state's order (spins opposed in none of the Ni3–Ni3 pairs at 3.48 Å, none of the Ni2–Ni2 pairs at 3.60 Å and all of the Ni4–Ni4 pairs at 3.78 Å)", "energy_meV_per_magnetic_atom": -2.2}, {"order": "parallel spins (0.4 μB on only half of the Ni)", "energy_meV_per_magnetic_atom": 0}, {"order": "spins opposed in all of the Ni3–Ni3 pairs at 3.48 Å and all of the Ni4–Ni4 pairs at 3.78 Å (0.3 μB on only 3/4 of the Ni)", "energy_meV_per_magnetic_atom": 7.9}]}, "ground_state": {"method": "r²SCAN", "program": "dft", "energy_above_hull_meV_per_atom": 4}, "notes_on_the_results": {"notes": ["By their coarse meshes of k-points, the list's energies can be several meV off.", "The magnetic order is undecided, since the lowest states are too close to rank with confidence. One of them has a net moment of 1.6 μB per formula unit, and the values are for another. Spins are parallel out to 3.60 Å, and opposed in all of the Ni4–Ni4 pairs at 3.78 Å and in none of the Ni2–Ni4 pairs at 4.30 Å. DFT often gives a metal weak moments that the real one lacks, so this one's may not be real.", "This is the lowest state found from 14 collinear starts. The list's distances and energies, per magnetic atom, are from rougher runs with fewer k-points, on the structure relaxed from parallel spins. With the full k-points, and relaxed only where that promised a gain, this state lies 2.1 meV per magnetic atom below parallel spins. Relaxing this order promised next to no gain, so its structure is the one to which the parallel start relaxed. The list leaves out further states, from +9.7 up. The atoms that count as magnetic here are 8/9 of the Ni."]}}